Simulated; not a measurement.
{"material": "amorphous In₆₁Ge₂₅Zr₁₄ oxide", "nominal_atomic_percent": {"Ge": 9.28, "In": 22.63, "O": 62.89, "Zr": 5.19}, "how_its_cells_were_made": "The learned potential PET-MAD-S 1.6 cooled 6 melts of about 97 atoms (starting temperature 3500 to 4100 K) at 77 to 89 K/ps, with its pressure corrected to DFT's, to 45% of their starting temperature, and then to 300 K in a few ps. VASP, in r²SCAN+rVV10 without spin, then relaxed each glass's atoms and volume at 0 K. Springs kept the hot anions from pairing. So fast a quench leaves more disorder than a real glass has, and the composition may really crystallise or unmix.", "cell": "Number 3 of 6. One cell's values scatter about the glass's.", "atoms_in_the_cell": {"Ge": 9, "In": 22, "O": 61, "Zr": 5}, "structure": {"method": "A learned potential's quench, last relaxed in r²SCAN+rVV10 by our DFT code.", "cubic_cell_side_angstrom": 10.851, "positions_angstrom": {"Ge": [[0.92, 6.85, 2.19], [1.78, 2.96, 0.61], [7.94, 5.51, 3.93], [5.29, 8.41, 0.82], [0.5, 10.07, 1.95], [6.99, 0.93, 2.33], [8.98, 3.87, 9.28], [9.99, 3.54, 5.54], [2.83, 1.12, 4.84]], "In": [[6.09, 6.88, 9.05], [9.84, 2.72, 2.79], [0.98, 1.92, 7.7], [2.19, 6.9, 6.99], [9.31, 6.77, 8.09], [6.71, 4.73, 6.77], [4.9, 1.67, 7.41], [4.94, 7.11, 4.3], [2.53, 10.34, 9.88], [6.02, 10.53, 9.48], [3.75, 0.31, 1.71], [10.61, 7.87, 4.86], [9.58, 1.12, 0.12], [3.96, 9.46, 7.02], [10.25, 0.23, 5.04], [5.46, 3.3, 4.07], [3.37, 4.36, 8.71], [8.23, 1.28, 8.0], [6.06, 2.98, 0.14], [8.42, 5.89, 1.04], [0.92, 6.11, 10.18], [7.35, 9.01, 6.62]], "O": [[0.84, 0.24, 8.99], [2.37, 4.0, 1.92], [8.24, 10.8, 9.82], [8.03, 3.48, 7.85], [10.76, 3.55, 7.05], [6.71, 0.12, 7.24], [2.18, 8.92, 8.11], [8.62, 4.45, 2.68], [10.09, 5.18, 9.18], [3.83, 5.61, 3.42], [3.62, 7.83, 5.78], [10.65, 7.97, 9.59], [6.67, 8.92, 10.7], [10.23, 10.1, 0.58], [2.5, 6.22, 8.88], [8.24, 1.94, 1.55], [0.29, 3.77, 4.17], [4.11, 0.05, 8.62], [1.11, 6.35, 3.85], [3.37, 2.75, 4.32], [5.22, 5.25, 8.16], [1.29, 1.36, 5.62], [0.15, 2.43, 1.08], [7.72, 10.25, 2.28], [8.75, 7.99, 1.42], [10.72, 0.46, 3.0], [2.99, 2.56, 7.84], [5.67, 8.69, 8.09], [0.1, 7.2, 6.84], [1.99, 9.96, 1.07], [9.98, 0.49, 7.14], [0.38, 8.49, 2.75], [0.65, 9.5, 5.82], [8.03, 6.85, 9.95], [2.31, 6.72, 1.12], [7.89, 4.14, 10.65], [7.45, 6.68, 7.22], [5.36, 8.58, 2.55], [4.01, 0.39, 5.91], [6.35, 1.46, 3.81], [2.5, 5.06, 6.07], [2.76, 0.11, 3.44], [5.49, 3.92, 2.03], [4.29, 9.71, 0.16], [6.42, 8.37, 4.89], [8.94, 8.9, 8.01], [2.8, 1.57, 0.29], [5.67, 1.04, 1.12], [8.88, 9.4, 4.84], [9.77, 2.3, 9.32], [10.63, 5.97, 1.16], [8.96, 6.96, 4.07], [4.33, 4.09, 10.59], [9.24, 2.1, 4.78], [7.01, 6.5, 2.63], [6.21, 1.84, 9.23], [1.57, 3.97, 10.05], [5.02, 6.78, 0.2], [8.7, 4.74, 5.46], [6.3, 5.27, 4.72], [5.69, 3.05, 6.13]], "Zr": [[4.02, 5.23, 1.35], [7.69, 8.5, 3.24], [0.13, 9.48, 7.79], [8.84, 8.81, 10.47], [2.22, 4.54, 4.27]]}}, "density": {"method": "The volume that VASP's r²SCAN+rVV10 gave after the learned potential's quench.", "known_error": "It was 4% from the measured density (root mean square) in 45 oxide glasses and dense films.", "g_per_cm3": 5.99}, "thermal_conductivity": {"method": "Calculated by the harmonic theory of Allen and Feldman, in r²SCAN+rVV10 without spin, by our plane-wave PAW DFT code. That relaxed the cell's atoms again at its volume, to 0.003 eV/Å, and found its force constants by perturbation theory, at 500 eV and Γ. They were interpolated to 4×4×4 wavevectors, with the long-ranged forces of the Born charges. A mode's diffusivity sums its couplings to the others by the heat flux, and we gave that sum's delta function a Gaussian's standard deviation of 1.1 meV, which is four spacings of the lower half of the modes. The modes have Bose–Einstein statistics, and the structure is frozen at every temperature. Anharmonicity, the long free paths of sound waves, any electrons' heat and a film's interfaces are left out.", "known_error": "It usually reads low, and it failed its check on films. For about 55 bulk oxide glasses at room temperature, it gave a median 0.8 of the measured value, and 0.65 to 1.1 for eight in ten. About a quarter of those were measured as diffusivities, which we multiplied by our own heat capacities. For 19 oxide and nitride films the median was 0.8 too, but that range was 0.5 to 1.6, and it predicted the changes between one laboratory's films no better than assuming none. In–Zn and In–Ga–Zn oxides read 0.45 to 0.75, and no oxide of Hf or Zr could be checked. Other temperatures are nearly unchecked, and the cold values can be much lower still, as Si₃N₄'s was at 100 K.", "at_300_k_w_per_m_k": 0.714, "along_x_y_and_z_at_300_k_w_per_m_k": [0.692, 0.749, 0.7], "by_temperature_w_per_m_k": {"100 K": 0.404, "150 K": 0.531, "200 K": 0.616, "250 K": 0.674, "300 K": 0.714, "400 K": 0.763, "500 K": 0.79, "600 K": 0.806}}, "dielectric_response": {"method": "Perturbation theory in r²SCAN+rVV10 by our DFT code, on a shifted 2×2×2 mesh, with the ions' part from the harmonic modes at Γ. One soft mode can dominate that part in a cell.", "known_error": "These weren't themselves checked against measurements. In 356 oxide cells both constants were a median 2% above those of a method in VASP, whose static constant erred by about 25% against measured oxides. That one was 1.6 to 1.8 times too high for five of nine films with much La or Zr, and only 0.4 to 0.6 of the four highest measured constants, those of Nb₂O₅, SrTa₂O₆, LaLuO₃ and a bismuth borate.", "electronic_dielectric_constant": 4.02, "static_dielectric_constant": 13.1, "mean_born_charges_e": {"Ge": 3.42, "In": 3.32, "O": -2.1, "Zr": 4.92}}, "run_times": ["r²SCAN+rVV10 relaxation, perturbation theory with a field and Allen–Feldman sums in our DFT code (97 atoms): 577 s on 16 vCPUs (AMD EPYC)."]}